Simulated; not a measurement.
{"formula": "LaScSb", "space_group": "P4/nmm", "property": "a calculation that gave no result", "of": {"calculation": "magnetocrystalline anisotropy", "settings": {"functional": "r2SCAN", "self-consistent": false}}, "method": {"name": "magnetocrystalline anisotropy, for the crystal as relaxed in r²SCAN+rVV10", "program": "dft"}, "notes": ["The remaining notes are on the crystal's structure and ground state.", "r²SCAN+rVV10 can give a metal moments that are too large, or that the real one lacks, and can choose the wrong order."], "caution": "The crystal's structure or ground state is in some doubt; see the notes after the results.", "structure": {"origin_choice": 2, "cell": {"a": 4.435, "c": 8.655}, "sites": [["La", "2c", 0.25, 0.25, 0.3556], ["Sc", "2a", 0.75, 0.25, 0], ["Sb", "2c", 0.25, 0.25, 0.7602]], "relaxed_in": "r²SCAN+rVV10", "starting_structure": "a calculated one from the Alexandria database"}, "ground_state": {"method": "r²SCAN+rVV10", "program": "dft", "energy_above_hull_meV_per_atom": 7, "magnetic_order": "ferromagnetic", "kind_of_order_is_decided_in_this_method": false}, "notes_on_the_results": {"notes": ["The anisotropy is not settled, since the spins' response to spin–orbit coupling could not be solved.", "The remaining notes are on the crystal's structure and ground state.", "The crystal lies 7 meV per atom above another structure of this formula, one from the Materials Project in space group I4/mmm.", "The magnetic order is undecided, since the lowest states are too close to rank with confidence."]}, "run_times": {"this_calculation": ["r²SCAN single point with force-theorem magnetic anisotropy, stopped by an error (6 atoms, 216 k-points, spin-polarised): 14 s on 16 vCPUs (AMD EPYC)."]}}